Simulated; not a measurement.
{"formula": "ZrSiO4", "space_group": "I4_1/a", "property": "quasiparticle band gap", "method": {"name": "G₀W₀ from r²SCAN, without phonons or spin–orbit coupling, but for the values that name the coupling", "program": "dft", "known_error": "In our tests on 47 oxides of early transition metals, G₀W₀ from r²SCAN was nearly always too wide: by 0.3 eV on average against ten band gaps, and by 1.2 against 37 edges of absorption. With Ti, V or Cr that is probably partly because our basis is incomplete."}, "notes": ["Those differ slightly, which adds to the error of any difference between the runs, and can by itself fail a check.", "For the gap with spin–orbit coupling, each band edge is moved as the coupling moves it in r²SCAN.", "Excitons absorb light below this gap: by some tens of meV in a covalent semiconductor, by up to several tenths of an eV in an oxide, and by 1 to 4 eV where molecular ions or separate groups, such as NO₂⁻ or VO₄³⁻, hold them.", "The DFT code gives the quasiparticle levels, and our own scripts extrapolate them in plane waves and k-points and interpolate them onto a denser mesh of k-points.", "Coordinates of k are in the reciprocal axes of the conventional cell.", "The remaining notes are on the crystal's structure and ground state.", "The measured crystal that matches it was made under high pressure, and may be only metastable at normal pressure.", "A real form can lie above another if it is made at high pressure or temperature. DFT can also misrank two forms, as r²SCAN puts rutile above anatase, and hcp Co above bcc."], "values": {"band_gap_eV": 6.7, "gap_type": "indirect", "valence_top_at": "Γ", "conduction_bottom_at": "near k = (0.36, 0.42, 0.83)", "least_direct_gap_eV": 6.81, "least_direct_gap_at": "Γ", "numerical_error_eV": 0.09, "quasiparticle_weight_at_valence_top": 0.79, "quasiparticle_weight_at_conduction_bottom": 0.81, "gap_between_the_same_states_in_r²SCAN_eV": 4.75, "gap_between_the_same_states_with_bare_exchange_eV": 16.1, "band_gap_with_spin_orbit_eV": 6.69, "least_direct_gap_with_spin_orbit_eV": 6.8}, "measured": ["Measured on ZrSiO4 (amorphous): band gap 6.0 eV.", "Measured on ZrSiO4 (phase not stated): band gap 6.5 eV (approximate)."], "structure": {"origin_choice": 2, "cell": {"a": 4.739, "c": 10.534}, "sites": [["Zr", "4a", 0, 0.25, 0.125], ["Si", "4b", 0, 0.25, 0.625], ["O", "16f", 0.1569, 0.0087, 0.2977]], "relaxed_in": "r²SCAN", "starting_structure": "a measured one from the Crystallography Open Database"}, "ground_state": {"method": "r²SCAN", "program": "dft", "energy_above_hull_meV_per_atom": 69, "band_gap_eV": 4.75, "magnetic_order": "none"}, "notes_on_the_results": {"notes": ["On 64 k-points, with the screening and the empty bands cut off at 100 eV, G₀W₀'s gap is an unconverged 6.30 eV. Extrapolating the mesh, from 32 and 64 points, changes that by 0.00 eV. Extrapolating the basis, by runs with harder PAW files and cutoffs of up to 260 eV on a coarser mesh, and by a remainder that is fitted to higher cutoffs in small cells, changes it by +0.40 eV. An edge lies between the mesh's points, where the correction is interpolated. The numerical error is about ±0.09 eV, mostly from the basis.", "Spin–orbit coupling changes r²SCAN's gap by under 0.02 eV.", "The remaining notes are on the crystal's structure and ground state.", "The crystal lies 69 meV per atom above another structure of this formula, a measured one (COD 9005518) in space group I4_1/amd."]}, "run_times": {"this_property": ["G₀W₀@r²SCAN quasiparticle energies with their ground state, 3 runs (12 atoms, 309 bands, 100 eV screening cutoff): from 12 s (16 k-points) to 38 s (4×4×4 k-mesh) on 4 vCPUs (Intel Xeon), summing to 66 s.", "G₀W₀@r²SCAN quasiparticle energies with their ground state, 2 runs (12 atoms, 16 k-points): 2.0 min (329 bands, 105 eV screening cutoff) and 4.4 min (609 bands, 165 eV screening cutoff) on 4 vCPUs (Intel Xeon).", "G₀W₀@r²SCAN quasiparticle energies with their ground state (12 atoms, 16 k-points, 1,166 bands, 260 eV screening cutoff): 7.4 min on 16 vCPUs (Intel Xeon).", "r²SCAN single point with band energies, 2 runs (12 atoms, 75 k-points): 5 s (bands at 9 k-points) and 5 s (bands at 2 k-points) on 4 vCPUs (Intel Xeon).", "r²SCAN+SOC single point with band energies (12 atoms, 75 k-points, with a search for the band edges over many further k-points): 12 s on 16 vCPUs (Intel Xeon).", "Together these used 2.5 vCPU-hours."]}}